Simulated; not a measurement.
{"formula": "Ba2MgSnTe5", "space_group": "Cmc2_1", "property": "orbital make-up of the electronic states", "method": {"name": "r²SCAN+rVV10, with Löwdin's projections of the states", "program": "our DFT code", "known_error": "In our tests on 61 crystals, our DFT code and VASP agreed within 0.05 eV on a centre and 1 point on a share nine times in ten, but another choice of orbitals often changes a share by 10 to 60% of itself, and typically moves a centre by 0.1 eV, or by 0.3 for an early metal's d and 0.7 for a metal's p."}, "notes": ["Our DFT code projects the states on free atoms' orbitals, made orthogonal by Löwdin's method, and our own script averages over energy, so counts and shares are approximate.", "A shell's centre is the mean energy of the middle 80% of its filled states, over all its element's atoms, and its marks are the means around their 10% and 90% points. Its count includes its share of the bonds, so a formally empty shell has one too.", "Energies are from the valence-band top, and states are counted down to −17 eV. A shell may have gaps between its marks, so its centre is a mean and needn't be a level. Weight in a distant band can pull a mark far out, and the centre too.", "The shares of the highest filled and the lowest empty state are means over any states that are degenerate with them. Those within 0.3 eV can differ, since a flatter band nearby can outweigh that state.", "The rest of the states lies in shells that aren't named, such as most elements' outer s, or in no orbital, as between the atoms. Most metals' empty p shells aren't projected on, so their neighbours' counts and shares take in part of that weight.", "The empty d shell of Ba is projected on for the shares, and not for the counts.", "The d shell of Ba is wide enough to take in part of the neighbours' states, so its weight in the filled states can be too high.", "These states are calculated without spin–orbit coupling, which would split Ba 5p, Sn 5p and Te 5p, and could mix or swap the make-up of the band edges."], "caution": "The crystal's structure or ground state is in some doubt; see the notes after the results.", "structure": {"cell": {"a": 4.453, "b": 21.295, "c": 13.623}, "sites": [["Ba", "4a", 0, 0.1249, 0], ["Ba", "4a", 0, 0.1272, 0.3769], ["Mg", "4a", 0, 0.2284, 0.7241], ["Sn", "4a", 0, 0.4329, 0.1375], ["Te", "4a", 0, 0.0356, 0.7571], ["Te", "4a", 0, 0.2913, 0.3568], ["Te", "4a", 0, 0.3113, 0.0696], ["Te", "4a", 0, 0.3566, 0.6895], ["Te", "4a", 0, 0.4959, 0.9615]], "relaxed_in": "r²SCAN+rVV10", "starting_structure": "a calculated one from the Alexandria database"}, "values": {"filled_shells": {"Ba 5p": {"electrons_per_atom": 6.0, "centre_eV": -12.9, "lower_mark_eV": -13.1, "upper_mark_eV": -12.3}, "Sn 5s": {"electrons_per_atom": 1.4, "centre_eV": -8.0, "lower_mark_eV": -11.9, "upper_mark_eV": -5.2}, "Sn 5p": {"electrons_per_atom": 2.3, "centre_eV": null, "lower_mark_eV": null, "upper_mark_eV": -1.9}, "Te 5s": {"electrons_per_atom": 1.8, "centre_eV": -10.32, "lower_mark_eV": -11.8, "upper_mark_eV": -8.0}, "Te 5p": {"electrons_per_atom": 4.9, "centre_eV": -1.74, "lower_mark_eV": -3.9, "upper_mark_eV": -0.5}}, "shares_within_0.3_eV_of_the_valence_band_top_percent": {"Te 5p": 89, "Ba 5d": 6, "Sn 5p": 1, "Sn 5s": 1, "the rest": 3}, "shares_within_0.3_eV_of_the_conduction_band_bottom_percent": {"Te 5p": 55, "Sn 5s": 21, "Sn 5p": 10, "Te 5s": 5, "Ba 5d": 4, "the rest": 5}, "shares_of_the_highest_filled_state_percent": {"Te 5p": 92, "Ba 5d": 5, "the rest": 2}, "shares_of_the_lowest_empty_state_percent": {"Te 5p": 55, "Sn 5s": 25, "Sn 5p": 7, "Te 5s": 4, "Ba 5d": 3, "the rest": 6}}, "ground_state": {"method": "r²SCAN+rVV10", "program": "our DFT code", "energy_above_hull_meV_per_atom": 38, "magnetic_order": "none"}, "notes_on_the_results": {"notes": ["Part of Sn 5p lies far down, among the s bands, which pull its lower mark down to −11.0 eV, and can pull its centre too, which comes out at −4.45 eV, so neither is given as a value.", "The highest energy at which Ba 5p holds most of the states is −12.67 eV, and the next band begins 0.50 eV above that.", "The remaining notes are on the crystal's structure and ground state.", "In r²SCAN+rVV10, a gap as narrow as this crystal's is often half the real one, or less.", "Spin–orbit coupling takes the ground state's density of states at the Fermi level from 0.00 to 0.04 per eV per atom."]}, "run_times": {"this_property": ["Our DFT code, r²SCAN+rVV10 single point with density of states, 2 runs (18 atoms, 147 k-points, 676-point k-mesh for the density of states): 4.1 to 4.2 min each on 16 vCPUs (AMD EPYC).", "Of these, the runs added for the analysis of the shells (methods run: r²SCAN+rVV10) used 67 vCPU-minutes.", "Of these, the runs added for the analysis of the band edges (methods run: r²SCAN+rVV10) used 66 vCPU-minutes.", "A calculation may also rest on runs that weren't added for it."]}}